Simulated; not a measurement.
{"formula": "RbTlMnCl4", "space_group": "P2_1/m", "property": "band gap", "method": {"name": "HSE06, without phonons or spin–orbit coupling, but for the values that name the coupling", "program": "dft", "known_error": "In our tests on 44 magnetic insulators of 3d metals, HSE06 missed the measured gap, mostly an edge of absorption, by 0.7 eV on average, and was usually too wide."}, "notes": ["Whether the gap is direct is judged in the zone of the magnetic cell, which is twice as large as the crystal's primitive cell and folds its bands.", "Excitations within a partly filled d shell can absorb light far below this gap.", "That is with the moments along c, and is only an estimate, since a magnet's band edges may be other states in the two methods.", "The remaining notes are on the crystal's structure and ground state.", "r²SCAN+U+rVV10 can choose the wrong magnetic order, or give one to a crystal that really has none."], "structure": {"cell": {"a": 6.902, "b": 7.024, "c": 9.104, "beta": 110.13}, "sites": [["Rb", "2e", 0.1921, 0.25, 0.0327], ["Tl", "2e", 0.3015, 0.25, 0.5825], ["Mn", "2e", 0.7949, 0.25, 0.2284], ["Cl", "2e", 0.5628, 0.25, 0.3634], ["Cl", "2e", 0.6356, 0.25, 0.952], ["Cl", "4f", -0.0279, 0.4932, 0.7087]], "relaxed_in": "r²SCAN+U+rVV10 (U = 1.7 eV on Mn)", "starting_structure": "a calculated one from the Alexandria database"}, "values": {"band_gap_eV": 5.07, "gap_type": "indirect, but nearly direct", "least_direct_gap_eV": 5.09, "band_gap_with_spin_orbit_eV": 4.79, "sizes_of_the_largest_moments_within_atomic_spheres_μB": {"Mn": 4.29}}, "ground_state": {"method": "r²SCAN+U+rVV10", "program": "dft", "energy_above_hull_meV_per_atom": 59, "band_gap_eV": 4.39, "band_gap_with_spin_orbit_eV": 4.11, "magnetic_order": "antiferromagnetic"}, "notes_on_the_results": {"notes": ["The gap with spin–orbit coupling is HSE06's, less the 0.28 eV that the coupling takes from the gap in r²SCAN+U+rVV10 on this structure."]}, "run_times": {"this_property": ["HSE06 single point with band energies (28 atoms, 9 k-points, bands at 11 k-points, spin-polarised): 88 s on 32 vCPUs (Intel Xeon)."]}}